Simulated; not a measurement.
{"what": "The passage of one N₂ molecule from the gas through graphene with a divacancy whose 4 rim atoms are replaced by N.", "series": ["Gases through graphene with a divacancy whose 4 rim atoms are replaced by N (the gas changes)", "N₂ through openings in graphene (the opening changes)"], "method": "Plane-wave PAW DFT in VASP 6.6.1, with Gaussian smearing of 0.05 eV, and a correction of the energy for the cell's dipole. Structures, and every value that names no other method, are from r²SCAN+rVV10 on a shifted 2×2 k-mesh, at its own lattice constant. Structures, paths and vibrations are on quicker settings (450 eV, coarser grids and softer datasets), and the values under energies are single points at 500 eV. At each minimum and top the next lower total moment was tried too. So was the next higher, if the free guest and the empty sheet have that much, if moments were opposed, or if the gap for turning a spin was under 1.2 eV. Where a low-lying state had two or more unpaired electrons on separate atoms, one start with those opposed was tried as well. The values of HSE06+D3(BJ), rev-vdW-DF2, RPBE+D3(0) are single points at those structures, from r²SCAN+rVV10's lowest spin state and any of another total within 0.4 eV, and not their own minima or saddles. D3 is added by the library dftd3, with no three-body term. Each value under energies includes the change that r²SCAN+rVV10 gave on a shifted 4×4 k-mesh. The periodic cell is neutral, with one guest, and the sheet free-standing, with no substrate or field. Spin is collinear, with no spin–orbit coupling. Energies are static, with no zero-point or thermal terms, except where they say so.", "search": "The learned potential PET-MAD-S 1.6 proposed the structures. It relaxed the gas from 36 random places and turns within the sheet, each at a fixed height and within 2.1 Å of the defect's middle, and from ten above it. From 4 of the lowest of those in which the gas and the sheet stayed whole, it pulled the gas out to both sides, which gave 4 whole ways through. r²SCAN+rVV10 followed the lowest 2 unlike ones from end to end, by our own optimiser: each image was relaxed across the path, with a spring to its proposed place, and the saddles of any highest humps were then converged with no spring. A saddle's order was tested only in the gas's own vibrations. Minima were relaxed in r²SCAN+rVV10 with every atom free and the cell fixed. No way was tried on which the gas comes out in pieces or changes atoms with the sheet, and reactions weren't searched for, so a lower route or minimum may exist.", "lab_check": "This kind missed four of its five marks against measurements, in r²SCAN+rVV10, one of them only for want of two rates. The barriers out of bilayer silica's cage for Ar, Kr and Xe are 1% under, 11% over and 22% over those that we infer from release temperatures on Ru (Zhong et al., Adv. Funct. Mater. 29, 1806583), so their rise from Ar to Xe is 57% too steep. Ten wells on graphene are 19% deeper in all than values scaled from graphite's, and neon's twice as deep. Three wells' heights are within 4%. Of twelve measured limits on rates through perfect sheets, ten are met, and for two we have no rate. We found no measured barrier for a known vacancy, boundary or hole, so those are unchecked.", "known_errors": "The search can miss a lower path or minimum. Eight random cases were searched again, harder and from another seed: seven gave the same within 2 meV, and one a top 16% higher. In cells 1.8 times as large, three cases on graphene and h-BN had tops and wells within 7%. The other functionals are at the main one's lattice constant, so part of their spread is strain. In graphene and h-BN, RPBE gains about 0.8 eV for each Å by which the sheet's bonds lengthen in all, which can be most of a low barrier, and rev-vdW-DF2 a third of that. On the chalcogenides that turns the relaxations' noise into up to 0.01 eV, or all of helium's well. ", "definitions": "Energies count from the free, relaxed gas and the empty sheet, unless they say otherwise. The path runs from above the sheet to below it. A height is that of the gas's centre of mass over the sheet's middle plane, as that lies about the opening. A well is a minimum in which the gas is whole, and none of its atoms lies within 1.2 times their covalent radii's sum of one of the sheet's. A minimum that fails that test counts as bonded, but for a noble gas's. The energy that is simply called the well's is that of the lowest before the path's first hump, or where the faces are alike, of any deeper one after its last, whose mirror image would come first. One within the opening is any between the first and last humps, and can lie outside the sheet. The contacts are the shortest, and the tightest for the atoms' covalent radii, and needn't be whole shells. An element's widening is the mean move, away from the gas and within the sheet's plane, of its atom that is nearest to the gas and any up to 0.3 Å further. A tilt is the angle of the molecule's axis from the upward normal.", "empty_sheet": {"cell": "C66N4", "lattice_constant_A": 2.456, "faces_are_alike": true, "widest_straight_channel_radius_to_the_nuclei_A": 1.91, "buckling_A": 0.31, "cell_moment_muB": 0, "about": "It was relaxed from the lowest form that an earlier search, in our DFT code, had found from starts near the plain cut. One whose atoms have hopped to other sites could be lower.", "largest_move_as_the_opening_relaxed_A": 0.17}, "free_gas": {"bonds_A": ["N–N 1.098"], "moment_muB": 0}, "outcome": "The gas bonds to the opening on its way, so it may stay there, and block it or react further, instead of passing. On the way one of the gas's own bonds stretches to 1.6 Å, and then forms again. The search met a minimum in which the gas has broken, 4.83 eV over the free gas in r²SCAN+rVV10, which includes any change in the sheet's own form.", "energies": {"top_over_the_free_gas_eV": {"r²SCAN+rVV10": 5.29, "HSE06+D3(BJ)": 5.59, "rev-vdW-DF2": 4.76, "RPBE+D3(0)": 5.4}, "well_over_the_free_gas_eV": {"r²SCAN+rVV10": -0.174, "HSE06+D3(BJ)": -0.161, "rev-vdW-DF2": -0.16, "RPBE+D3(0)": -0.143}, "bonded_minimum_over_the_free_gas_eV": {"r²SCAN+rVV10": 4.83, "HSE06+D3(BJ)": 5.26, "rev-vdW-DF2": 4.35, "RPBE+D3(0)": 4.88}, "top_over_the_well_eV": {"r²SCAN+rVV10": 5.46, "HSE06+D3(BJ)": 5.75, "rev-vdW-DF2": 4.92, "RPBE+D3(0)": 5.54}}, "agreement": {"top_over_the_free_gas": "The 4 functionals span 0.83 eV (16% of r²SCAN+rVV10's value), and agree on the sign.", "well_over_the_free_gas": "The 4 functionals span 0.031 eV (18% of r²SCAN+rVV10's value), and agree on the sign."}, "the_gas's_vibrations_per_cm": {"about": "Harmonic, with the sheet held still, and negative where imaginary. Those under about 100 are within the noise.", "free": [2467], "at_the_top": [348, 488, 612, 895, 970], "along_the_path": -321}, "what_zero_point_energy_would_add_to_the_top_eV": 0.052, "well_before_the_top": {"height_A": 2.74, "from_the_axis_A": 0.23, "tilt_degrees": 86, "own_bonds_A": ["N–N 1.099"], "closest_contacts_A": ["N to N 3.12", "N to N 3.16", "N to N 3.20", "N to N 3.28", "N to C 3.34", "N to C 3.40"], "bader_charge_e": -0.01, "largest_move_of_a_sheet_atom_A": 0.02, "cell_moment_muB": 0}, "bonded_minimum": {"height_A": -0.49, "from_the_axis_A": 0.23, "tilt_degrees": 47, "own_bonds_A": ["N–N 2.299"], "closest_contacts_A": ["N to N 1.24", "N to N 1.38", "N to N 1.40"], "bader_charge_e": -0.14, "largest_move_of_a_sheet_atom_A": 0.44, "cell_moment_muB": 0}, "top_of_the_path": {"height_A": -0.57, "from_the_axis_A": 0.19, "tilt_degrees": 56, "own_bonds_A": ["N–N 1.360"], "closest_contacts_A": ["N to N 1.43", "N to N 1.46", "N to N 1.49"], "bader_charge_e": -0.12, "widening_A": {"N": -0.07}, "largest_move_of_a_sheet_atom_A": 0.33, "cell_moment_muB": 0, "energy_of_deforming_the_sheet_alone_eV": 1.32}, "path": {"about": "In r²SCAN+rVV10 on the quicker settings and the coarser mesh, with the smearing's entropy. Here energies count from the first image, in which the gas is already near the sheet, at about -0.11 eV from the free gas. The images include the saddles that were climbed. The others are only roughly relaxed, on springs, and can lie a few per cent over those. Of two humps that mirror each other only one was climbed.", "images_height_A": [3.48, 2.93, 2.42, 1.91, 1.35, 0.9, 0.54, 0.07, -0.13, -0.57, -0.9, -1.23, -1.5, -2.0, -2.49, -2.95, -3.48], "images_eV": [0.0, -0.05, -0.03, 0.34, 1.68, 3.06, 5.04, 5.32, 5.25, 5.38, 3.12, 2.7, 1.48, 0.22, -0.04, -0.03, 0.0], "images_tilt_degrees": [90, 89, 89, 89, 89, 87, 57, 55, 54, 56, 84, 90, 90, 90, 90, 90, 90], "saddles": [{"height_A": -0.57, "eV": 5.38}], "other_paths_tops_eV": [5.41]}, "structures": {"about": "Cartesian positions in Å, from r²SCAN+rVV10, of the guest and then of 24 of the sheet's atoms about its way.", "cell": [[14.737, 0.0, 0.0], [-7.368, 12.762, 0.0], [0.0, 0.0, 14.0]], "empty": ["C -1.75 2.47 -0.07", "N -0.57 1.83 -0.16", "C -1.82 3.90 -0.04", "N 0.57 -1.83 0.15", "C 1.75 -2.47 0.07", "N 1.87 0.42 -0.16", "C 3.02 -0.28 -0.07", "C 0.58 2.49 -0.13", "C 1.87 1.75 -0.13", "C -0.60 4.62 -0.05", "C 0.62 3.92 -0.06", "C 2.99 -1.72 0.00", "C 4.29 0.38 -0.04", "C 3.08 2.50 -0.06", "C -4.29 -0.38 0.04", "C -4.31 -1.79 0.05", "C -3.08 -2.50 0.06", "C -3.02 0.28 0.07", "N -1.87 -0.42 0.15", "C -4.23 2.44 0.00", "C -2.99 1.73 0.00", "C -0.62 -3.92 0.06", "C -1.87 -1.75 0.13", "C -0.58 -2.49 0.13"], "well_before_the_top": ["N -0.23 -0.22 2.78", "N 0.51 0.59 2.70", "C -1.75 2.47 -0.06", "N -0.56 1.83 -0.14", "C -1.82 3.90 -0.04", "N 0.56 -1.83 0.13", "C 1.75 -2.47 0.06", "N 1.87 0.43 -0.15", "C 3.02 -0.27 -0.06", "C 0.58 2.49 -0.12", "C 1.87 1.75 -0.12", "C -0.60 4.62 -0.04", "C 0.62 3.92 -0.06", "C 2.99 -1.72 0.00", "C 4.29 0.38 -0.04", "C 3.08 2.50 -0.06", "C -4.29 -0.38 0.04", "C -4.31 -1.79 0.04", "C -3.08 -2.50 0.06", "C -3.02 0.27 0.06", "N -1.87 -0.43 0.13", "C -4.23 2.44 0.00", "C -2.99 1.72 0.00", "C -0.62 -3.92 0.05", "C -1.87 -1.75 0.11", "C -0.58 -2.49 0.11"], "bonded_minimum": ["N -0.63 0.39 0.27", "N 0.99 -0.10 -1.29", "C -1.85 2.49 0.01", "N -0.67 1.77 0.03", "C -1.84 3.89 0.01", "N 0.64 -1.83 0.20", "C 1.80 -2.50 0.04", "N 1.89 0.40 -0.59", "C 3.07 -0.36 -0.19", "C 0.58 2.42 -0.04", "C 1.81 1.76 -0.14", "C -0.61 4.60 0.03", "C 0.59 3.86 0.02", "C 3.03 -1.76 -0.07", "C 4.28 0.35 -0.13", "C 3.05 2.47 -0.08", "C -4.27 -0.35 0.02", "C -4.27 -1.77 0.05", "C -3.02 -2.44 0.09", "C -3.06 0.36 0.03", "N -1.82 -0.29 0.12", "C -4.30 2.48 -0.01", "C -3.06 1.78 0.01", "C -0.61 -3.89 0.06", "C -1.78 -1.71 0.14", "C -0.54 -2.45 0.14"], "top_of_the_path": ["N -0.54 0.40 -0.12", "N 0.51 -0.01 -0.88", "C -1.83 2.50 -0.04", "N -0.64 1.83 0.09", "C -1.83 3.91 -0.04", "N 0.63 -1.88 0.48", "C 1.78 -2.52 0.21", "N 1.77 0.41 -0.19", "C 2.96 -0.34 -0.11", "C 0.60 2.49 0.05", "C 1.81 1.78 -0.02", "C -0.61 4.63 0.01", "C 0.61 3.91 0.04", "C 2.99 -1.76 0.03", "C 4.23 0.35 -0.11", "C 3.04 2.49 -0.03", "C -4.24 -0.35 -0.05", "C -4.26 -1.77 0.00", "C -3.01 -2.45 0.07", "C -3.00 0.35 -0.06", "N -1.76 -0.33 0.04", "C -4.27 2.47 -0.10", "C -3.03 1.77 -0.09", "C -0.61 -3.92 0.14", "C -1.75 -1.74 0.15", "C -0.54 -2.50 0.28"]}, "run_times": ["r²SCAN+rVV10 relaxations of the perfect sheet's unit in VASP, at eight lattice constants (2 atoms): 292 s on 8 vCPUs (AMD EPYC).", "r²SCAN+rVV10 relaxation in VASP, with any trials of other spin states, 6 runs (70 to 72 atoms): 997 to 6,773 s each on 16 vCPUs (AMD EPYC, Intel Xeon).", "r²SCAN+rVV10 relaxation in VASP, with any trials of other spin states (2 atoms): 235 s on 8 vCPUs (AMD EPYC).", "a search for resting places and paths, by the learned potential PET-MAD-S 1.6 (72 atoms): 824 s on 8 vCPUs (Intel Xeon).", "r²SCAN+rVV10 relaxation of one image across its path, in VASP, 34 runs (72 atoms): 314 to 1,635 s each on 16 vCPUs (AMD EPYC, Intel Xeon).", "r²SCAN+rVV10 search for a saddle in VASP, with the guest's vibrations and any trials of other spin states there, 3 runs (72 atoms): 6,156 to 12,101 s each on 16 vCPUs (AMD EPYC).", "r²SCAN+rVV10 search for a saddle in VASP, which didn't settle (72 atoms): 7,235 s on 16 vCPUs (AMD EPYC).", "single points in VASP, with any trials of other spin states, by r²SCAN+rVV10, rev-vdW-DF2, RPBE+D3(0), 4 runs (70 to 72 atoms): 3,658 to 6,047 s each on 16 vCPUs (AMD EPYC, Intel Xeon).", "single points in VASP, with any trials of other spin states, by r²SCAN+rVV10, HSE06+D3(BJ), 4 runs (70 to 72 atoms): 1,982 to 6,932 s each on 32 vCPUs (AMD EPYC).", "single points in VASP, with any trials of other spin states, by r²SCAN+rVV10 (70 atoms): 4,984 s on 16 vCPUs (Intel Xeon).", "the guest's vibrations by finite differences, in r²SCAN+rVV10, in VASP (2 atoms): 489 s on 8 vCPUs (AMD EPYC).", "single points in VASP, with any trials of other spin states, by r²SCAN+rVV10, rev-vdW-DF2, RPBE+D3(0) (2 atoms): 185 s on 8 vCPUs (Intel Xeon).", "single points in VASP, with any trials of other spin states, by r²SCAN+rVV10, HSE06+D3(BJ) (2 atoms): 123 s on 8 vCPUs (Intel Xeon).", "single points in VASP, with any trials of other spin states, by r²SCAN+rVV10 (2 atoms): 56 s on 8 vCPUs (AMD EPYC)."]}